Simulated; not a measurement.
{"formula": "SrPtAuIn", "space_group": "R3m", "property": "orbital make-up of the electronic states", "method": {"name": "r²SCAN, with Löwdin's projections of the states", "program": "our DFT code", "known_error": "In our tests on 61 crystals, our DFT code and VASP agreed within 0.05 eV on a centre and 1 point on a share nine times in ten, but another choice of orbitals often changes a share by 10 to 60% of itself, and typically moves a centre by 0.1 eV, or by 0.3 for an early metal's d and 0.7 for a metal's p."}, "notes": ["Our DFT code projects the states on free atoms' orbitals, made orthogonal by Löwdin's method, and our own script averages over energy, so counts and shares are approximate.", "A shell's centre is the mean energy of the middle 80% of its filled states, over all its element's atoms, and its marks are the means around their 10% and 90% points. Its count includes its share of the bonds, so a formally empty shell has one too.", "Energies are from the Fermi level, and states are counted down to −12 eV, or −17 for In 5s and In 5p. A shell may have gaps between its marks, so its centre is a mean and needn't be a level. Weight in a distant band can pull a mark far out, and the centre too.", "Densities of states are of both spins, and are converged to about 5%, except beside narrow peaks and in dips. Those at the Fermi level are averaged over about 0.1 eV, so beside a steep edge they take in its tail.", "The rest of the states lies in shells that aren't named, such as most elements' outer s, or in no orbital, as between the atoms. Most metals' empty p shells aren't projected on, so their neighbours' counts and shares take in part of that weight.", "The empty d shell of Sr is projected on for the shares, and not for the counts.", "The d shell of Sr is wide enough to take in part of the neighbours' states, so its weight at the Fermi level can be too high.", "These states are calculated without spin–orbit coupling, which would split Au 5d, In 5p and Pt 5d."], "values": {"filled_shells": {"Pt 5d": {"electrons_per_atom": 9.3, "centre_eV": -2.9, "lower_mark_eV": -4.9, "upper_mark_eV": -1.9}, "Au 5d": {"electrons_per_atom": 9.7, "centre_eV": -4.78, "lower_mark_eV": -5.6, "upper_mark_eV": -3.0}, "In 5s": {"electrons_per_atom": 1.4, "centre_eV": -6.09, "lower_mark_eV": -8.2, "upper_mark_eV": -1.4}, "In 5p": {"electrons_per_atom": 2.4, "centre_eV": -3.14, "lower_mark_eV": -6.0, "upper_mark_eV": -0.4}}, "states_at_the_fermi_level_per_eV_per_atom": 0.43, "mean_states_per_eV_per_atom_in_ranges_from_the_fermi_level": {"−1.5 to 0 eV": 0.36, "−0.3 to 0 eV": 0.37, "0 to 0.3 eV": 0.44, "0 to 1.5 eV": 0.45}, "shares_at_the_fermi_level_percent": {"In 5p": 43, "Sr 4d": 16, "Pt 5d": 14, "Au 5d": 4, "In 5s": 4, "the rest": 20}, "states_at_the_fermi_level_per_eV_per_atom_of_its_element": {"Sr 4d": 0.28, "Pt 5d": 0.23, "Au 5d": 0.07, "In 5s": 0.063, "In 5p": 0.73}}, "structure": {"cell": {"a": 4.675, "c": 15.621}, "sites": [["Sr", "3a", 0, 0, 0], ["Pt", "3a", 0, 0, 0.1995], ["Au", "3a", 0, 0, 0.7942], ["In", "3a", 0, 0, 0.5152]], "relaxed_in": "r²SCAN", "starting_structure": "a calculated one from the Alexandria database"}, "ground_state": {"method": "r²SCAN", "program": "our DFT code", "energy_above_hull_meV_per_atom": 85, "magnetic_order": "none"}, "notes_on_the_results": {"notes": ["Within 1.5 eV of the Fermi level the density of states, per eV and atom and averaged over about 0.1 eV, is highest (0.53) at +1.40 eV. Within 1.5 eV of the Fermi level it is lowest (0.32) at −0.65 eV."]}, "run_times": {"this_property": ["Our DFT code, r²SCAN single point with density of states, 2 runs (4 atoms, 9×9×9 k-mesh, 17×17×17 k-mesh for the density of states): 45 to 66 s each on 4 vCPUs (AMD EPYC).", "Of these, the runs added for the analysis of the shells (methods run: r²SCAN) used 3.0 vCPU-minutes.", "Of these, the runs added for the analysis of the Fermi level (methods run: r²SCAN) used 4.4 vCPU-minutes.", "A calculation may also rest on runs that weren't added for it."]}}